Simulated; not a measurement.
{"formula": "GdScO3", "space_group": "R-3", "property": "effective masses", "method": {"name": "r²SCAN without spin–orbit coupling or phonons, as the bare bands' conductivity masses, averaged over each edge's carriers at 300 K", "program": "The DFT code and BoltzTraP2 26.3.1", "known_error": "We have no test on magnets or on bands as narrow as its electrons' and holes', whose masses depend strongly on the functional, and whose real carriers often hop as small polarons."}, "notes": ["A carrier's mass is the harmonic mean over directions.", "The distance to the next band is the least at one k-point, among the states within 0.1 eV of the edge.", "Spin–orbit coupling on its heavy atoms can change the masses markedly.", "The moments are held in their order, which a real crystal may have lost at 300 K. Another order, even of nearly the same energy, can halve or double a heavy mass.", "Coordinates of k are in the reciprocal axes of the conventional cell.", "The remaining notes are on the crystal's structure and ground state.", "The gap in r²SCAN is typically 20 to 30% too narrow, by our tests.", "r²SCAN can choose the wrong magnetic order, or give one to a crystal that really has none."], "caution": "Some of these results are doubtful; see the notes after them.", "structure": {"cell": {"a": 5.583, "c": 14.856}, "sites": [["Gd", "6c", 0, 0, 0.1352], ["Sc", "6c", 0, 0, 0.3509], ["O", "18f", 0.0266, 0.3072, 0.2539]], "relaxed_in": "r²SCAN", "starting_structure": "a calculated one from the Open Quantum Materials Database"}, "values": {"electron_mass_mₑ": 4.4, "electron_masses_by_direction_mₑ": {"in the ab plane": 3.5, "along c": 9.8}, "electron_density_of_states_mass_mₑ": 11, "effective_density_of_conduction_states_at_300_K_per_cm3": 9.2e+20, "conduction_bottom_at": "near k = (0.38, 0.23, 0.53)", "distance_to_the_next_conduction_band_of_its_spin_eV": 0.03, "hole_mass_mₑ": 3.1, "hole_masses_by_direction_mₑ": {"in the ab plane": 2.9, "along c": 3.4}, "hole_density_of_states_mass_mₑ": 9.9, "effective_density_of_valence_states_at_300_K_per_cm3": 7.8e+20, "valence_top_at": "near k = (0.03, 0.42, 0.44)", "distance_to_the_next_valence_band_of_its_spin_eV": 0.06}, "ground_state": {"method": "r²SCAN", "program": "dft", "energy_above_hull_meV_per_atom": 73, "magnetic_order": "antiferromagnetic"}, "notes_on_the_results": {"notes": ["The conduction bottom may be gadolinium's empty 4f level, as it chiefly was in 13 of the 29 crystals with Gd and a gap over 4 eV whose edges we analysed. The electrons' masses then depend strongly on where that level falls, and in one repeat a second code's was nearly three times as heavy.", "The remaining notes are on the crystal's structure and ground state.", "The crystal lies 73 meV per atom above another structure of this formula, a measured one (COD 1539552) in space group Pnma."]}, "run_times": {"this_property": ["r²SCAN single point with band energies, 6 runs (10 atoms, 7×7×7 k-mesh, spin-polarised): from 14 s (bands at 2 k-points) to 36 s (bands at 320 k-points) on 16 vCPUs (AMD EPYC), summing to 2.7 min.", "BoltzTraP2, band interpolation and Boltzmann transport (10 atoms, 22 bands, 568 irreducible k-points): 17 s on 4 vCPUs (Intel Xeon).", "Together these used 45 vCPU-minutes."]}}